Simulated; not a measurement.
{"title": "A matched pair for the selective deposition of Ru: Ru(EtCp)₂, with OctPO₃H₂ as the inhibitor, on Ru(0001) and on SiOCH", "precursor": "Ru(EtCp)₂ [bis(ethylcyclopentadienyl)ruthenium]", "inhibitor": "OctPO₃H₂ [octylphosphonic acid]", "co-reactant": "H₂ [hydrogen]", "series": ["Selective deposition: Ru(EtCp)₂ [bis(ethylcyclopentadienyl)ruthenium], after each inhibitor, on two surfaces. The first is bare Ru(0001), and the second is methylated amorphous SiO₂ (a model of SiOCH), with 2.8 Si–CH₃ and 1.4 OH per nm²"], "method": "Plane-wave PAW DFT, on periodic slabs. Learned potentials quenched any glass and proposed the poses and paths, and r²SCAN+rVV10 refined the lowest, so it gives the structures, bond lengths and charges. The other functionals' energies are single points on those structures, with hybrids only where the slab has a gap. A lower pose or path may exist, and only a few sorts of first reaction were searched. On a layer those were up to three sorts at what is left of the surface, and one attack on the inhibitor.", "known_errors": "Such calculations failed our test of whether they predict a measured selectivity. A kinetic rule, which we fixed beforehand, turned their energies into a call of growth on one surface, on the other, or with no selectivity. It was right for 22 of 50 published cases (44%), where always saying “no selectivity” is right for 25. Of the 25 selective cases it got 6 and had 3 backwards, and it called 9 of the other 25 selective. Where all the functionals agreed it was right for 19 of 38. On 24 further cases it got 11, as does that same guess. This tests the slabs, the energies and that rule together, and says nothing of any one energy's accuracy. The simpler comparisons of rates that are given here weren't tested themselves, and neither they nor the methods' agreement should be read as a forecast of whether or where a film grows. Each surface is one small, ideal patch, which is taken to stay as it is. A rate is that of the most reactive site that was found, however scarce, so a face with few such sites can seem as reactive as one with many. Steps, grain boundaries, dirt, later reactions, the precursor's decomposition in the gas and the growth of nuclei are left out, so a ratio of first steps' rates isn't a film's selectivity. This method's transition states missed our check against measurements: r²SCAN+rVV10 put 18 of 19, mostly of small molecules on silicon and metals, lower against the gas than experiments do, and was off by 0.38 eV on average (76% of their mean size, or 3.7 decades in a rate at 250 °C), and rev-vdW-DF2 by 0.30 eV (59%). A second check judged r²SCAN+rVV10's mean errors by pass marks that we fixed beforehand. Its measurements are mostly of small molecules, and its desorptions mostly of weakly bound ones, near 200 K. The 55 free-energy barriers to desorption from metals were 22% off, mostly too high, which passes, but is no better than guessing one value for all (rev-vdW-DF2 was 30% off, mostly too low, and misses). Without Au and Ag r²SCAN+rVV10's error is 32%, which would miss. The 31 on bare oxides and graphite were 18% off, which passes (rev-vdW-DF2 was 29% off, and misses). The 20 prefactors of desorption were 1.5 decades off, mostly too high, which only just passes, but is no better than guessing one value for all. The 16 free-energy barriers to a first reaction on metals were 26% off, mostly too low, which misses (rev-vdW-DF2 was 26% off, mostly too low, and misses). The 14 free-energy barriers to a layer's decomposition on metals were 51% off, mostly too high, which misses, and is no better than guessing one value for all (rev-vdW-DF2 was 50% off, and misses). The worst was four times too high, in a perfect layer that left its fragments no free site, and 3 more layers gave no value. The 10 chances that a precursor reacts at a collision were 4.2 decades off, too high in 8, which misses, and is no better than guessing one value for all (rev-vdW-DF2 was 4.0 decades off, too high in 8, and misses). About half of those references are our estimates from the dose that saturates a face, whereas the calculation is for its best site. The 12 chances that H₂ or CH₄ reacts at a collision with a metal were 1.6 decades off, too high in 12, which passes (rev-vdW-DF2 was 1.0 decades off, too high in 10, and passes). The 43 full layers' densities were 27% off, which misses. On metals the outcome was right for 42 of 43 molecules that react on heating, and 18 of 27 that leave whole, which misses. Another 5 of its slowest cases hadn't ended. No rate was checked for a precursor of Mo, Ru or Hf, on a native oxide, or for any precursor on a layer. The SiOCH slab may not be in its lowest form. ", "definitions": "Energies are electronic ones, in eV, with no zero-point term. A binding energy, a top and a reaction energy count from the surface and the molecule apart, and are negative where they lie lower. A reaction's top is its highest saddle, or what stands in for one, and its products may lie higher still. Its barrier is that top above the whole molecule's bound state, as it's given. No barrier was searched between that state and the gas or a path's start, so the desorption barrier is taken as the binding's size. A reaction's values are those of the site where its path was followed, and its product may lie lower at another. A table of the fastest reaction's rates takes each method's own fastest at each temperature. But on a layer each reaction's way in from the gas was followed too, and gives the top where it's the harder step. A layer's loss counts from the intact layer, with any co-reactant apart. It's that of one of the better-held molecules, so a weaker one may go sooner, and the last ones later. A method that has no value for it is given r²SCAN+rVV10's in the fates. Those and the uptakes are a freshly dosed layer's, before any co-reactant. A star marks what is bound to the surface, and ·H a molecule or ligand that has taken up a hydrogen.", "rates": {"about": "Rates are by transition-state theory, from each named method's energies on r²SCAN+rVV10's structures, with a value for each temperature. The spread is the range of the methods' logarithms. rev-vdW-DF2 and optB88-vdW are close kin, so their agreement shows little. Gases are ideal, with their translation, rigid rotation, symmetry number and spin. Calculated vibrations are r²SCAN+rVV10's harmonic ones, of the whole molecule and of the surface's light atoms that it engages. A small imaginary one counts as real, and any under 50 cm⁻¹ is raised to that. Estimated vibrations come from a rule of ours, which turns a gas's rigid motions into soft vibrations and is fitted to calculated ones, so their prefactors are only typical ones. On 919 calculated states, most of them outside that fit, it misses the free energy's thermal part by 12% on average (about 13-fold in a rate at 280 °C), and by far more with bulky ligands, so it's shifted to match a like calculated state where there is one. For a bulky precursor that is bonded or reacting on an insulator's layer, that shift instead comes from fits of ours to how tightly its structure is held, made on about 4,000 calculated states. With each face left out in turn, they miss those states' thermal part by 5% on average (about threefold in a rate at 250 °C). They're less sure in the most crowded states, and at a top that is no saddle. On a conductor's layer the same fits are used, and are less sure, since they were made on insulators. They're corrected there by half of their mean miss on the clean face, for that precursor or else for others. Every site is taken to cover 0.2 nm², to match the calculated one, to ignore its neighbours and to trap each molecule that strikes it while it's empty. Desorption follows from that by detailed balance. “At once” marks a constant over kT/h, about 10¹³ s⁻¹, where this theory fails and no spread is given. A reaction's rate is how fast an unreacted site is converted for good, if that were its only reaction. A product can fall back until its by-product leaves, or until a further step uses it up, which is assumed to take a second. Only the time that a site spends unreacted is counted, so a rate can exceed that step's. A layer's group that leaves as a molecule counts as lost only once it's in the gas. An H atom that splits off an arriving molecule on a metal is assumed not to return. The rate includes the wait for a molecule, so it can't exceed the collisions, and methods that all reach that limit may still differ on the barrier. Tunnelling, other conformers and a weakly bound molecule's free gliding are left out, so the spread isn't the whole error. These are single steps on an ideal face, and not rates of growth.", "celsius": [150, 250, 350], "pressures_Pa": {"precursor": 10, "inhibitor": 100, "co-reactant": 100}}, "surfaces": {"Ru(0001)": {"is": "bare Ru(0001)", "work_function_eV": {"r²SCAN+rVV10": 5.15}}, "SiOCH": {"is": "methylated amorphous SiO₂ (a model of SiOCH), with 2.8 Si–CH₃ and 1.4 OH per nm²", "note": "This is one patch of 1.5 nm² of one glass, whose sites differ from each other and from other patches'. It has strained small rings, and hollows about 5 Å deep. Its methyls are all on top, where a real low-k film also has them inside, and often pores.", "slab's_band_edges_from_the_vacuum_eV": {"r²SCAN+rVV10": {"highest_filled": -7.73, "lowest_empty": -1.43}, "HSE06-D3(BJ)": {"highest_filled": -8.57, "lowest_empty": -1.24}}}}, "precursor_on_the_clean_surfaces": {"Ru(0001)": {"cell": "1.01 nm², 64 atoms before the gas, 3×3 k-points and 510 eV", "doubts": ["Some of these results are doubtful; see the notes after them."], "whole_molecule": {"held_by": "3 bonds between its Ru and the face's Ru and 5 bonds between its C and the face's Ru", "shortest_distances_Å": {"its Ru to the face's Ru": 2.56, "its C to the face's Ru": 2.14}, "its_most_stretched_bond": "Ru–C, by 114%", "bader_charge_of_the_bound_molecule_e": -0.38, "binding_energy_eV": {"r²SCAN+rVV10": -3.15, "rev-vdW-DF2": -2.7, "optB88-vdW": -2.62, "spread": "0.53 eV (17%)"}, "vibrations": "calculated", "desorption": {"log10_prefactor_per_second_at_250_C": 18.1, "log10_rate_constant_per_second": {"r²SCAN+rVV10": [-20.3, -13.0, -8.0], "rev-vdW-DF2": [-15.0, -8.6, -4.3], "optB88-vdW": [-14.0, -7.9, -3.7], "spread": [6.3, 5.1, 4.3]}}}, "fastest_reaction_by_r²SCAN+rVV10_at_250_C": {"equation": "Ru(EtCp)₂ → C₁₄H₁₇Ru* + H*, by C–H scission", "doubts": ["Its top is the highest structure on the lowest way through all that DFT's search calculated, and may be no true saddle.", "Some of these results are doubtful; see the notes after them."], "sort": "scission of one of its C–H bonds", "lengths_at_its_top_Å": {"C–H, parting": 1.44}, "bader_charge_of_the_gas's_atoms_at_its_end_e": -0.59, "reaction_energy_eV": {"r²SCAN+rVV10": -3.94, "rev-vdW-DF2": -3.44, "optB88-vdW": -3.31, "spread": "0.63 eV (16%)"}, "vibrations": "calculated", "log10_prefactor_per_second_at_250_C": 13.0, "notes_on_the_results": {"doubts": ["An approximate top stands in for its transition state, so its rate is rough.", "On its path the molecule comes near its periodic image, so the values include that contact."]}}, "other_reactions": [{"equation": "Ru(EtCp)₂ → Ru(EtCp)* + EtCp*", "no_result": "DFT followed it, but its top, its product or its rate was unsound, so its values are left out. As calculated it wasn't clearly faster than those that are given, though it might be."}], "notes_on_the_results": {"doubts": ["The bound molecule comes within 2.3 Å of its periodic image, so its energy includes that contact.", "The bound molecule has a bond far longer than in the gas (Ru–C, by 114%), so it's only loosely called whole. Its binding, and the barriers that count from it, are those of a molecule that has already opened or partly come apart."]}}, "SiOCH": {"cell": "1.45 nm², 109 atoms before the gas, 1×1 k-points and 540 eV", "whole_molecule": {"held_by": "no bond or hydrogen bond, going by distances", "shortest_distances_Å": {"its C to the face's H": 2.1}, "bader_charge_of_the_bound_molecule_e": 0.03, "binding_energy_eV": {"r²SCAN+rVV10": -0.84, "rev-vdW-DF2": -0.77, "optB88-vdW": -1.1, "HSE06-D3(BJ)": -0.97, "ωB97M-V": -0.9, "spread": "0.33 eV (39%)"}, "vibrations": "calculated", "desorption": {"log10_prefactor_per_second_at_250_C": 17.3, "log10_rate_constant_per_second": {"r²SCAN+rVV10": [8.6, 10.3, 11.4], "rev-vdW-DF2": [9.3, 10.9, 11.9], "optB88-vdW": [5.5, 7.8, 9.3], "HSE06-D3(BJ)": [7.0, 9.0, 10.3], "ωB97M-V": [7.8, 9.6, 10.8], "spread": [3.8, 3.1, 2.6]}}}, "fastest_reaction_by_r²SCAN+rVV10_at_250_C": {"equation": "O–H* + Ru(EtCp)₂ → O–Ru(EtCp)* + EtCpH", "doubts": ["Some of these results are doubtful; see the notes after them."], "sort": "exchange of its EtCp with the face's O–H", "lengths_at_its_top_Å": {"O–H, parting": 1.24, "H–C, forming": 1.35, "Ru–O, forming": 2.17}, "reaction_energy_with_the_by_product_in_the_gas_eV": {"r²SCAN+rVV10": 1.98, "rev-vdW-DF2": 1.89, "optB88-vdW": 1.57, "HSE06-D3(BJ)": 1.96, "ωB97M-V": 2.02, "spread": "0.45 eV (23%)"}, "desorption_barrier_of_the_by_product_eV": {"r²SCAN+rVV10": 1.73, "rev-vdW-DF2": 1.62, "optB88-vdW": 1.71, "HSE06-D3(BJ)": 1.57, "ωB97M-V": 1.57, "spread": "0.16 eV (9%)"}, "vibrations": "calculated", "log10_prefactor_per_second_at_250_C": 12.2, "notes_on_the_results": {"doubts": ["A stretch of its way has no located saddle, and a higher one may lie there."]}}}}, "inhibitor_on_the_clean_surfaces": {"Ru(0001)": {"cell": "1.57 nm², 100 atoms before the gas, 3×3 k-points and 540 eV", "doubts": ["Some of these results are doubtful; see the notes after them."], "whole_molecule": {"held_by": "1 bond between its O and the face's Ru", "shortest_distances_Å": {"its O to the face's Ru": 2.14}, "its_most_stretched_bond": "O–H, by 3%", "bader_charge_of_the_bound_molecule_e": -0.1, "binding_energy_eV": {"r²SCAN+rVV10": -2.33, "rev-vdW-DF2": -1.88, "optB88-vdW": -2.06, "spread": "0.45 eV (19%)"}, "vibrations": "calculated", "desorption": {"log10_prefactor_per_second_at_250_C": 20.3, "log10_rate_constant_per_second": {"r²SCAN+rVV10": [-7.8, -2.4, 1.2], "rev-vdW-DF2": [-2.5, 1.9, 4.9], "optB88-vdW": [-4.6, 0.2, 3.4], "spread": [5.3, 4.3, 3.7]}}}, "fastest_reaction_by_r²SCAN+rVV10_at_250_C": {"equation": "OctPO₃H₂ → C₈H₁₈O₃P* + H*, by O–H scission", "doubts": ["Some of these results are doubtful; see the notes after them."], "sort": "scission of its O–H bond", "lengths_at_its_top_Å": {"O–H, parting": 1.24}, "bader_charge_of_the_gas's_atoms_at_its_end_e": -0.94, "vibrations": "calculated", "log10_prefactor_per_second_at_250_C": 12.9, "notes_on_the_results": {"doubts": ["On its path the molecule comes near its periodic image, so the values include that contact."]}}, "other_reactions": [{"equation": "OctPO₃H₂ → C₈H₁₈O₃P* + H*, by C–H scission", "doubts": ["Some of these results are doubtful; see the notes after them."], "notes_on_the_results": {"doubts": ["On its path the molecule comes near its periodic image, so the values include that contact.", "Its reaction energy is that of a lower form of the product, to which no way was calculated."]}}], "notes_on_the_results": {"doubts": ["The bound molecule comes within 2.5 Å of its periodic image, so its energy includes that contact."]}}, "SiOCH": {"cell": "2.90 nm², 218 atoms before the gas, 1×1 k-points and 540 eV", "whole_molecule": {"held_by": "1 hydrogen bond between its O and the face's H and 2 hydrogen bonds between its H and the face's O", "shortest_distances_Å": {"its O to the face's H": 1.67, "its H to the face's O": 1.79}, "bader_charge_of_the_bound_molecule_e": 0.0, "binding_energy_eV": {"r²SCAN+rVV10": -1.48, "rev-vdW-DF2": -1.38, "optB88-vdW": -1.74, "HSE06-D3(BJ)": -1.61, "ωB97M-V": -1.52, "spread": "0.36 eV (24%)"}, "vibrations": "calculated", "desorption": {"log10_prefactor_per_second_at_250_C": 20.8, "log10_rate_constant_per_second": {"r²SCAN+rVV10": [4.2, 7.4, 9.6], "rev-vdW-DF2": [5.4, 8.4, 10.4], "optB88-vdW": [1.2, 5.0, 7.5], "HSE06-D3(BJ)": [2.7, 6.1, 8.5], "ωB97M-V": [3.8, 7.1, 9.3], "spread": [4.2, 3.4, 2.9]}}}, "fastest_reaction_by_r²SCAN+rVV10_at_250_C": {"equation": "OH* + OctPO₃H₂ → C₈H₁₈O₃P* + H₂O", "sort": "condensation of its O–H with the face's O–H group", "lengths_at_its_top_Å": {"O–H, parting": 1.61, "Si–O, parting": 2.24, "H–O, forming": 1.0, "Si–O, forming": 1.68}, "reaction_energy_with_the_by_product_in_the_gas_eV": {"r²SCAN+rVV10": -0.49, "rev-vdW-DF2": -0.42, "optB88-vdW": -0.69, "HSE06-D3(BJ)": -0.61, "ωB97M-V": -0.59, "spread": "0.27 eV (55%)"}, "desorption_barrier_of_the_by_product_eV": {"r²SCAN+rVV10": 0.52, "rev-vdW-DF2": 0.45, "optB88-vdW": 0.52, "HSE06-D3(BJ)": 0.47, "ωB97M-V": 0.49, "spread": "0.07 eV (13%)"}, "vibrations": "calculated", "log10_prefactor_per_second_at_250_C": 11.6}, "other_reactions": [{"equation": "OctPO₃H₂ → C₈H₁₈O₃P* + H*, by O–H scission, opening one of the face's Si–O bonds", "doubts": ["Some of these results are doubtful; see the notes after them."], "notes_on_the_results": {"doubts": ["At 250 °C its product mostly falls back.", "Its reaction energy is that of a lower form of the product, to which no way was calculated."]}}]}}, "inhibitor_layers": {"Ru(0001)": {"form": "a layer of PC₈H₁₈O₃ from OctPO₃H₂, held by O–Ru bonds (OctPO₃H₂ → PC₈H₁₈O₃* + ½ H₂)", "molecules_in_the_cell": 9, "molecules_per_nm2": 5.7, "height_Å": 14.0, "bonds_to_the_face": {"O–Ru": {"for_each_molecule": 2.4, "mean_Å": 2.17}}, "share_of_the_face_hidden_from_above": 1.0, "widest_opening_from_above_Å": 0.0, "widest_opening_with_one_missing_Å": 0.5, "energy_of_adding_the_first_eV": {"r²SCAN+rVV10": -2.76, "rev-vdW-DF2": -2.24, "optB88-vdW": -2.45, "spread": "0.52 eV (19%)"}, "loss_by_heat": {"equation": "3 PC₈H₁₈O₃* → P₂C₁₆H₃₅O₅* + PC₈H₁₇O₃* + H₂O*", "doubts": ["An acid's layer on a metal may also decompose by C–H scission, which wasn't searched, and so may go far sooner than this.", "Some of these results are doubtful; see the notes after them."], "reaction_energy_eV": {"r²SCAN+rVV10": 0.81, "rev-vdW-DF2": 0.71, "optB88-vdW": 0.69, "spread": "0.12 eV (15%)"}, "vibrations": "calculated and estimated", "log10_rate_of_crossing_its_top_per_molecule_per_second": {"r²SCAN+rVV10": [-4.5, -1.1, 1.3], "rev-vdW-DF2": [-1.8, 1.1, 3.1], "optB88-vdW": [-1.7, 1.2, 3.1], "spread": [2.8, 2.3, 1.8]}, "notes_on_the_results": {"doubts": ["By r²SCAN+rVV10 at 250 °C its product mostly falls back, so its rate of crossing is an upper limit on its decomposing by this path.", "Bonds changed as its surface was relaxed, so that may differ from its description.", "Bonds other than its own changed too, and the energies include that.", "In 3 PC₈H₁₈O₃* → P₂C₁₆H₃₅O₅* + PC₈H₁₇O₃* + H₂O* nothing was followed to the gas. Its products lie where the path ended, which may be far above their lowest places. So the molecule may decompose nearly as fast as it crosses that top."]}}, "loss_by_H₂": {"equation": "C₈H₁₈O₃P* + H₂ → OctPO₃H₂ + H* (one of its paths)", "doubts": ["Some of these results are doubtful; see the notes after them."], "note": "In r²SCAN+rVV10 its top is crossed far faster than this, and the rate is set by the escape of what leaves.", "reaction_energy_with_the_by_product_in_the_gas_eV": {"r²SCAN+rVV10": 2.97, "rev-vdW-DF2": 2.23, "optB88-vdW": 2.9, "spread": "0.74 eV (25%)"}, "vibrations": "calculated", "log10_rate_per_molecule_per_second": {"rev-vdW-DF2": [-12.9, -7.6, -4.0], "optB88-vdW": [-20.8, -14.0, -9.4]}, "notes_on_the_results": {"doubts": ["Another proposed path, which might be lower, came to nothing in DFT.", "This is of H₂'s binding. The face has rearranged under the bound molecule, in that 1 of its Ru–O bonds parted. The binding includes that, and no barrier to it was searched for.", "This is of H₂'s binding. The bound molecule has a bond far longer than in the gas (H–H, by 23%), so it's only loosely called whole."]}}}, "SiOCH": {"form": "a layer of PC₈H₁₈O₃ from OctPO₃H₂, held by O–Si bonds, in place of some of the face's OH (OctPO₃H₂ + OH* → PC₈H₁₈O₃* + H₂O)", "doubts": ["Some of these results are doubtful; see the notes after them."], "molecules_in_the_cell": 1, "molecules_per_nm2": 0.7, "height_Å": 3.7, "bonds_to_the_face": {"O–Si": {"for_each_molecule": 1.0, "mean_Å": 1.63}}, "share_of_the_face_hidden_from_above": 0.41, "widest_opening_from_above_Å": 6.8, "face's_protons_left_in_the_cell": {"O–H": 1}, "energy_of_adding_the_first_eV": {"r²SCAN+rVV10": -0.68, "rev-vdW-DF2": -0.6, "optB88-vdW": -0.91, "HSE06-D3(BJ)": -0.8, "ωB97M-V": -0.79, "spread": "0.31 eV (46%)"}, "loss_by_H₂": {"equation": "C₈H₁₈O₃P* + H₂ → OctPO₃H₂ + H*", "doubts": ["Some of these results are doubtful; see the notes after them."], "reaction_energy_with_the_by_product_in_the_gas_eV": {"r²SCAN+rVV10": 1.77, "rev-vdW-DF2": 1.59, "optB88-vdW": 1.95, "HSE06-D3(BJ)": 1.75, "ωB97M-V": 1.81, "spread": "0.36 eV (20%)"}, "vibrations": "calculated", "log10_rate_per_molecule_per_second": {"r²SCAN+rVV10": [-13.8, -10.5, -8.2], "rev-vdW-DF2": [-13.2, -9.9, -7.7], "optB88-vdW": [-14.1, -10.7, -8.4], "HSE06-D3(BJ)": [-12.9, -9.7, -7.5], "ωB97M-V": [-15.4, -11.8, -9.3], "spread": [2.5, 2.1, 1.8]}, "notes_on_the_results": {"doubts": ["On its path the molecule comes near its periodic image, so the values include that contact."]}}, "notes_on_the_results": {"doubts": ["The layer that we call full hides 41% of the face, not counting the face's own groups, and has an opening 6.8 Å wide. Molecules in another form might fill that."]}}}, "precursor_on_a_full_layer": {"Ru(0001)": {"note": "These take the layer as given, though r²SCAN+rVV10 doesn't show it to stay at 350 °C.", "cell": "1.57 nm², with 370 atoms in the slab and its layer, 2×2 k-points and a cutoff of 540 eV", "doubts": ["Some of these results are doubtful; see the notes after them."], "not_searched": ["The clean face's reaction Ru(EtCp)₂ → Ru(EtCp)* + EtCp* wasn't searched here."], "whole_molecule": {"held_by": "no bond or hydrogen bond, going by distances", "shortest_distances_Å": {"its H to an inhibitor's H": 2.12}, "height_of_its_Ru_above_the_undisturbed_layer's_highest_heavy_atom_Å": 2.9, "bader_charge_of_the_bound_molecule_e": 0.01, "binding_energy_eV": {"r²SCAN+rVV10": -0.5, "rev-vdW-DF2": -0.49, "optB88-vdW": -0.74, "spread": "0.25 eV (50%)"}, "vibrations": "estimated", "desorption": {"log10_rate_constant_per_second": {"r²SCAN+rVV10": ["at once", "at once", "at once"], "rev-vdW-DF2": ["at once", "at once", "at once"], "optB88-vdW": [10.7, 12.2, "at once"]}}}, "notes_on_the_results": {"doubts": ["The search took the layer to a lower form. Relaxed alone in r²SCAN+rVV10, it lies 0.09 eV lower for the bound precursor, and that energy counts from it. No barrier to the layer's change was calculated."]}}, "SiOCH": {"cell": "1.45 nm², with 137 atoms in the slab and its layer, 1×1 k-points and a cutoff of 540 eV", "whole_molecule": {"held_by": "no bond or hydrogen bond, going by distances", "shortest_distances_Å": {"its H to the face's O": 2.28}, "height_of_its_Ru_above_the_undisturbed_layer's_highest_heavy_atom_Å": -0.3, "bader_charge_of_the_bound_molecule_e": 0.0, "binding_energy_eV": {"r²SCAN+rVV10": -0.89, "rev-vdW-DF2": -0.82, "optB88-vdW": -1.2, "HSE06-D3(BJ)": -1.01, "ωB97M-V": -1.03, "spread": "0.38 eV (43%)"}, "vibrations": "estimated", "desorption": {"log10_prefactor_per_second_at_250_C": 18.2, "log10_rate_constant_per_second": {"r²SCAN+rVV10": [8.9, 10.7, 11.9], "rev-vdW-DF2": [9.8, 11.4, 12.5], "optB88-vdW": [5.3, 7.8, 9.4], "HSE06-D3(BJ)": [7.5, 9.6, 11.0], "ωB97M-V": [7.3, 9.4, 10.8], "spread": [4.5, 3.6, 3.1]}}}, "fastest_reaction_by_r²SCAN+rVV10_at_250_C": {"equation": "[C₈H₁₇O₃P]H* + Ru(EtCp)₂ → [C₈H₁₇O₃P]Ru(EtCp)* + EtCpH, where the inhibitor's group is in square brackets", "doubts": ["Some of these results are doubtful; see the notes after them."], "sort": "an attack at the inhibitor's own O–H, with the precursor bonding to that group's free O", "lengths_at_its_top_Å": {"O–H, parting": 1.18, "H–C, forming": 1.45, "Ru–O, forming": 2.22}, "reaction_energy_with_the_by_product_in_the_gas_eV": {"r²SCAN+rVV10": 1.96, "rev-vdW-DF2": 1.9, "optB88-vdW": 1.7, "HSE06-D3(BJ)": 1.95, "ωB97M-V": 2.03, "spread": "0.33 eV (17%)"}, "desorption_barrier_of_the_by_product_eV": {"r²SCAN+rVV10": 1.79, "rev-vdW-DF2": 1.72, "optB88-vdW": 1.89, "HSE06-D3(BJ)": 1.59, "ωB97M-V": 1.66, "spread": "0.30 eV (17%)"}, "vibrations": "estimated", "log10_prefactor_per_second_at_250_C": 12.9, "notes_on_the_results": {"doubts": ["Its saddle wasn't followed down to the reactants and the products."]}}, "other_reactions": [{"equation": "O–H* + Ru(EtCp)₂ → O–Ru(EtCp)* + EtCpH", "r²SCAN+rVV10": {"reaction_energy_with_the_by_product_in_the_gas_eV": 2.33}}]}}, "precursor_on_a_layer_with_one_molecule_missing": {"Ru(0001)": {"note": "These take the layer as given, though r²SCAN+rVV10 doesn't show it to stay at 350 °C.", "cell": "1.57 nm², with 340 atoms in the slab and its layer, 2×2 k-points and a cutoff of 540 eV", "not_searched": ["The clean face's reaction Ru(EtCp)₂ → Ru(EtCp)* + EtCp* wasn't searched here."], "whole_molecule": {"held_by": "no bond or hydrogen bond, going by distances", "shortest_distances_Å": {"its H to an inhibitor's H": 2.1}, "height_of_its_Ru_above_the_undisturbed_layer's_highest_heavy_atom_Å": 0.5, "bader_charge_of_the_bound_molecule_e": 0.01, "binding_energy_eV": {"r²SCAN+rVV10": -0.62, "rev-vdW-DF2": -0.61, "optB88-vdW": -0.94, "spread": "0.33 eV (53%)"}, "vibrations": "estimated", "desorption": {"log10_rate_constant_per_second": {"r²SCAN+rVV10": [12.2, "at once", "at once"], "rev-vdW-DF2": [12.3, "at once", "at once"], "optB88-vdW": [8.4, 10.3, 11.5], "spread": [3.9, null, null]}}}, "fastest_reaction_by_r²SCAN+rVV10_at_250_C": {"equation": "[C₈H₁₈O₃P]H* + Ru(EtCp)₂ → [C₈H₁₈O₃P]Ru(EtCp)* + EtCpH, where the inhibitor's group is in square brackets", "doubts": ["Its way in between the inhibitors wasn't followed all the way from the gas, and may have a higher point.", "Some of these results are doubtful; see the notes after them."], "sort": "an attack at the inhibitor's own O–H", "lengths_at_its_top_Å": {"O–H, parting": 1.18, "H–C, forming": 1.41, "Ru–O, forming": 2.21}, "vibrations": "estimated", "log10_prefactor_per_second_at_250_C": 13.1, "notes_on_the_results": {"doubts": ["Its saddle wasn't followed down to the reactants and the products.", "The search met a form of the layer that lies 0.54 eV below the one that it was given, and its energies count from that."]}}, "notes_on_the_results": {"doubts": ["The search met a form of the layer that lies 0.54 eV below the one that it was given, and its energies count from that."]}}, "SiOCH": "The cell holds one molecule, so this is the clean surface."}, "comparison": {"about": "These are calculated steps on ideal slabs, and no forecast of whether or where a film grows, even where the methods agree. A rule that we built on such steps called 22 of 50 published cases of selective deposition rightly (44%), where always saying “no selectivity” gets 25. What follows comes from the same states as the rates above. The precursor's uptake is how often an empty site gains it for at least a second. Where the bound molecule stays that long, every collision is assumed to count, less any that a calculated saddle before that state turns back. Otherwise it's the collisions times the chance of its likeliest reaction that leaves its central atom there. It has a range where a product can fall back or carry that atom off, or where the whole molecule, if it ignored its neighbours, would fill most sites but leaves within a second, as the further step that uses that state up takes a second or no time. Where r²SCAN+rVV10 has a by-product leave within that second, its calculated exit is the further step, and gives no range. By our own criterion the inhibitor stays where a lone molecule takes the layer's form within 100 s at 100 Pa, and then can't return to the gas within a second. A form that loses an H to a metal, or an acidic one to a bare metallic nitride's N or a metal's adsorbed O (whose hop to the metal is assumed), stays instead unless it's over 0.2 eV uphill in free energy, with that H adsorbed or gone as H₂ at 0.1 Pa, and always where we lack the H's energy. The layer is then taken to be complete, unless heat removes one of its molecules, or takes one over the top of a scission on a metal (other than a β hydrogen's), within a second, which may only thin it, and the precursor then has no rate. Nor has it where a form that wouldn't last crosses such a top, or loses one of two fragments other than H, sooner than it returns to the gas. Otherwise, where no form stays the surface is taken to be clean, though a few molecules may still break there, and where only another form does, whose layer wasn't calculated, the precursor has no rate. A layer is full by our own cut-off on what a further molecule gains, and a missing molecule's site is as it was before the inhibitor came. Further bonds, cross-links and reactions of a molecule's leftover ligands are left out, and only a few sorts of loss were searched. A form that has given off a by-product is assumed not to return, though on a hydroxylated oxide it might, by taking a neighbouring OH's proton.", "the_inhibitor's_fate": {"Ru(0001)": {"note": "These leave out a possible way of decomposing, which wasn't searched.", "r²SCAN+rVV10": ["stays", "stays", "thins or decomposes"], "rev-vdW-DF2": ["stays", "thins or decomposes", "thins or decomposes"], "optB88-vdW": ["stays", "thins or decomposes", "thins or decomposes"]}, "SiOCH": {"note": "These leave out its decomposition, which has no calculated rate.", "r²SCAN+rVV10": ["stays", "stays", "stays"], "rev-vdW-DF2": ["stays", "stays", "stays"], "optB88-vdW": ["stays", "stays", "stays"], "HSE06-D3(BJ)": ["stays", "stays", "stays"], "ωB97M-V": ["stays", "stays", "stays"]}}, "log10_of_the_precursor's_uptake_on_Ru(0001)_over_that_on_SiOCH": {"without the inhibitor": {"r²SCAN+rVV10": ["18.8 to 22.8", 18.6, 15.6], "rev-vdW-DF2": ["19.1 to 22.0", 17.8, 15.0], "optB88-vdW": ["14.4 to 18.1", 14.7, 12.4], "spread": [4.7, 3.9, 3.2]}}, "at_250_C": {"the inhibitor": "By r²SCAN+rVV10, on Ru(0001) the inhibitor stays, and on SiOCH it stays. On Ru(0001) heat breaks up a better-held molecule of the layer in very roughly 10^1 s (3 PC₈H₁₈O₃* → P₂C₁₆H₃₅O₅* + PC₈H₁₇O₃* + H₂O*, +0.8 eV), though its fragments may rejoin. What that leaves can differ from the calculated gap. On Ru(0001) the layer may decompose far sooner than calculated, by a scission that wasn't searched. On SiOCH the layer that we call full hides only 41% of the face, not counting any groups of the face's own. On SiOCH no rate is given for the layer's loss by heat. By rev-vdW-DF2 and optB88-vdW, on Ru(0001) it thins or decomposes. The film's own surface is like Ru(0001), so in this model further doses of the inhibitor would fare on the film as they do there.", "without the inhibitor": "By r²SCAN+rVV10, on Ru(0001) the precursor binds by 3.2 eV and stays, and is assumed to be taken up at every collision, which is an upper limit, as any barrier on its way in is left out. On Ru(0001) its bound state already has a bond far longer than in the gas, and so is partly reacted. On SiOCH the precursor is taken up by reacting (O–H* + Ru(EtCp)₂ → O–Ru(EtCp)* + EtCpH), at under 10^-10 s⁻¹. On SiOCH part of that reaction's way has no calculated top, so the rate may be too high. Its calculated uptake is at least tenfold faster on Ru(0001) by all 3 methods."}}, "run_times": {"about": "Measured hours of all the calculations that this pair draws on, most of which other records share. A card is a GPU.", "programs": ["dft", "dft", "PET-MAD-S 1.6.0", "dft-python", "simple-dftd3 1.7"], "r²SCAN+rVV10": {"core_hours": 5898.15, "card_hours": 0.3}, "rev-vdW-DF2": {"core_hours": 528.36}, "optB88-vdW": {"core_hours": 602.13}, "HSE06-D3(BJ)": {"core_hours": 98.79, "card_hours": 0.03}, "ωB97M-V": {"core_hours": 365.11, "card_hours": 0.08}, "searches, and other runs": {"core_hours": 1837.53, "card_hours": 0.32}}}